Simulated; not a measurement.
{"formula": "Co3O4", "space_group": "Fd-3m", "property": "the electronic and static permittivities, Born charges and optical vibrations at Γ", "method": {"name": "the dielectric response, starting from the crystal as relaxed in r²SCAN+rVV10", "program": "our DFT code", "run_in": "PBEsol+U", "as_run": ["Perturbation theory here doesn't take r²SCAN+rVV10 with spin, so the crystal was relaxed again in PBEsol+U, with a U of 3.32 eV on Co. Its cell is then 0.8% larger, and its gap on the k-mesh is 1.94 eV."], "in_general": "Perturbation theory gives the electronic permittivity and Born charges, without dispersion corrections. Where it can't take the ground state's functional, the crystal is relaxed in another. Harmonic vibrations give the ions' part. Against measurements, r²SCAN's electronic permittivity was typically 5% off (HSE06's 2%), at worst 31% high or 66% low, and the top frequency 3%. Across 120 crystals, r²SCAN's static permittivity was typically 4% off below 20, and 21% above. Our DFT code gives the electrons' response and force constants. A repeat uses VASP. Our own scripts take slopes where VASP gives only forces or Berry phases, impose symmetry and sum rules, find the modes, and apply Gonze and Lee's formulas.", "caveats": ["In our tests on other crystals, without a U, PBEsol's electronic permittivity was typically 10% above measurement, and more at narrow gaps."]}, "notes": ["Our DFT code calculated the response to a field and the vibrations at Γ by perturbation theory in PBEsol+U, for the relaxed crystal, in its magnetic order and averaged over that order's domains."], "values": {"electronic_permittivity": 8.13, "static_permittivity": 11.1, "refractive_index": 2.852, "birefringence": 0, "lowest_optical_vibration_at_Γ_in_cm⁻¹": 197, "highest_vibration_at_Γ_without_the_longitudinal_shift_in_cm⁻¹": 697, "highest_vibration_at_Γ_with_the_longitudinal_shift_in_cm⁻¹": 699}, "structure": {"origin_choice": 2, "cell": {"a": 8.023}, "sites": [["Co", "8a", 0.125, 0.125, 0.125], ["Co", "16d", 0.5, 0.5, 0.5], ["O", "32e", 0.2632, 0.2632, 0.2632]], "relaxed_in": "r²SCAN+rVV10", "starting_structure": "a measured one from the Crystallography Open Database"}, "notes_on_the_results": {"notes": ["Perturbation theory here doesn't take r²SCAN+rVV10 with spin, so the crystal was relaxed again in PBEsol+U, with a U of 3.32 eV on Co. Its cell is then 0.8% larger, and its gap on the k-mesh is 1.94 eV. In our tests on other crystals, without a U, PBEsol's electronic permittivity was typically 10% above measurement, and more at narrow gaps.", "Electronic permittivity ε∞, with the ions held: 8.13. Well below the gap and above the vibrations, the mean gives a refractive index of 2.852.", "Born charges in e, as means over directions: Co1 +2.37, Co2 +2.33 (principal values +1.73, +1.73 and +3.53), O −1.76.", "Static permittivity, with the ions free and the cell held: 11.1. Of the 2.99 that the ions add to the mean, 1.65 comes from the vibration at 580 cm⁻¹ (kinetic energy 69% O and 31% Co), 0.72 from that at 222 cm⁻¹ (88% Co and 12% O) and 0.45 from that at 665 cm⁻¹ (85% O and 15% Co). The polar vibrations' mean frequency, weighted by what each adds and taken over inverse squares, is 372 cm⁻¹.", "Optical vibrations at Γ, without the longitudinal shift, in cm⁻¹: 197 (×3), 222* (×3), 240 (×3), 368 (×2), 394* (×3), 470 (×3), 478, 502 (×2), 529 (×2), 534 (×3), 539 (×3), 580* (×3), 624 (×3), 665* (×3), 681, 697. Those marked * are infrared-active. The lowest one's kinetic energy is 93% Co, and the highest one's 100% O. With the field that a long polar wave brings, the highest frequency in any direction is 699 cm⁻¹, and that vibration's kinetic energy is 78% O and 22% Co."]}, "run_times": {"this_calculation": ["Our DFT code, PBEsol+U single point, 2 runs (28 atoms, 32 k-points, spin-polarised): 35 to 39 s each on 4 vCPUs (Intel Xeon).", "Our DFT code, PBEsol+U single point (28 atoms, 196 k-points, spin-polarised): 31 s on 16 vCPUs (Intel Xeon).", "Our DFT code, PBEsol+U search for the lowest filling of the orbitals (28 atoms, 16 k-points, spin-polarised, light settings): 86 s on 4 vCPUs (Intel Xeon).", "Our DFT code, PBEsol+U relaxation (28 atoms, 32 k-points, spin-polarised, 5 steps): 60 s on 16 vCPUs (AMD EPYC).", "Our DFT code, PBEsol+U single point with band energies, 3 runs (28 atoms, 196 k-points, spin-polarised): from 24 s (bands at 19 k-points) to 51 s (bands at 48 k-points) on 16 vCPUs, summing to 1.8 min.", "Our DFT code, PBEsol+U DFPT Γ-point phonons, permittivity and Born charges with their ground state (28 atoms, 64 k-points, 128-point k-mesh for the field's response in a reduced basis, spin-polarised): 26 min on 16 vCPUs (AMD EPYC).", "Together these used 8.0 vCPU-hours."]}}